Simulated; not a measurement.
{"formula": "Sc8RuGa2", "space_group": "C2/m", "property": "relaxed structure and formation energy", "method": {"name": "r²SCAN", "program": "dft", "known_error": "On alloys and other crystals with few anions or none in our tests, it missed measured formation enthalpies by 0.05 eV per atom and volumes by 1.5% on average. Its competing phases and elements may have used any of our builds. Put on one zero, their energies agreed within 0.13 meV per atom in nine of ten, but about one magnetic run in fifty ended in another state."}, "notes": ["DFT took every step of the relaxation. No distortion of lower symmetry was looked for, except any that an order of spins or orbitals brings, so the crystal may be unstable against one.", "The hull is built from a list of measured and predicted phases of these elements, in the same method. Most of those were relaxed by a learned potential and then loosely by DFT, which in a few left the potential's cell as it was.", "In our tests the cohesive energies of 22 transition metals missed by 0.4 eV per atom on average, and a compound carries its elements' errors in proportion.", "The states at the Fermi level are averaged over about 0.1 eV.", "A label such as Sc1 counts that element's sites, in the structure's order.", "The formation energy is relative to hcp Sc (ferromagnetic in r²SCAN, unlike the real metal; the moments lower that metal by about 40 meV per Sc atom), hcp Ru and α-Ga.", "Our list of phases has no other structure of this formula, so none was compared."], "caution": "Some of these results are doubtful; see the notes after them.", "values": {"formation_energy_eV_per_atom": -0.4, "energy_above_hull_meV_per_atom": 36, "cohesive_energy_eV_per_atom": 4.42, "band_gap_eV": 0.0, "states_at_fermi_level_per_eV_per_atom": 0.7, "unenhanced_sommerfeld_coefficient_mJ_per_K2_per_mol_of_atoms": 1.66, "density_g_per_cm3": 4.3, "volume_Å3_per_atom": 21.05, "magnetic_order": "ferromagnetic", "kind_of_order_is_decided_in_this_method": false, "net_moment_μB_per_formula_unit": 2.96, "dimensions_of_bonding": 3, "is_polar": false, "nearest_neighbours_Å": {"Sc–Ru": 2.58, "Sc–Ga": 2.8}, "neighbours": {"Sc1": "1 Ru at 2.58 Å, 2 Ga at 2.94 Å and 8 Sc at 3.01 to 3.60 Å", "Sc2": "1 Ru at 2.64 Å, 3 Ga (1 at 2.82 and 2 at 3.04 Å) and 7 Sc at 3.09 to 3.59 Å", "Sc3": "3 Ga (1 at 2.80 and 2 at 3.14 Å) and 10 Sc at 3.12 to 3.69 Å [1 more Ga at 3.68 Å]", "Sc4": "2 Ga at 2.87 and 3.34 Å, 2 Ru at 2.88 Å and 8 Sc at 3.01 to 3.45 Å", "Ru": "8 Sc (2 at 2.58, 2 at 2.64 and 4 at 2.88 Å) [distorted cube]", "Ga": "10 Sc at 2.80 to 3.34 Å"}, "lowest_mixture_of_other_formulas": [{"formula": "Sc2Ga", "space_group": "P6_3/mmc", "share_of_atoms": 0.545, "formation_energy_eV_per_atom": -0.543, "structure_is_by_analogy": true}, {"formula": "Sc11Ru4", "space_group": "Fm-3m", "share_of_atoms": 0.341, "formation_energy_eV_per_atom": -0.411, "structure_is_from": "the Materials Project"}, {"formula": "Sc", "share_of_atoms": 0.114}], "energy_above_that_mixture_meV_per_atom": 36}, "structure": {"cell": {"a": 16.017, "b": 4.866, "c": 6.464, "beta": 113.22}, "sites": [["Sc", "4i", 0.0975, 0, 0.4267], ["Sc", "4i", 0.1545, 0, 0.9426], ["Sc", "4i", 0.3054, 0, 0.7277], ["Sc", "4i", 0.4849, 0, 0.2206], ["Ru", "2a", 0, 0, 0], ["Ga", "4i", 0.3238, 0, 0.3138]], "relaxed_in": "r²SCAN", "before_relaxation": {"source": "a calculated one from the Alexandria database", "space_group": "C2/m", "cell": {"a": 16.165, "b": 4.82, "c": 6.474, "beta": 112.89}, "sites": [["Sc", "4i", 0.094, 0, 0.4316], ["Sc", "4i", 0.1557, 0, 0.9471], ["Sc", "4i", 0.3048, 0, 0.7195], ["Sc", "4i", 0.4837, 0, 0.2176], ["Ru", "2a", 0, 0, 0], ["Ga", "4i", 0.3242, 0, 0.3113]]}}, "notes_on_the_results": {"notes": ["Started from a learned potential's guess instead, DFT relaxes the crystal into another form, which isn't clearly lower.", "The magnetic order is undecided, since the lowest states are too close to rank with confidence. DFT often gives a metal weak moments that the real one lacks, so this one's may not be real."]}, "run_times": {"relaxation_and_ground_state": ["The learned potential PET-MAD, first guess at the structure, which DFT may not use (11 atoms): 12 s on 4 vCPUs (AMD EPYC).", "r²SCAN single point, 4 runs (11 atoms): from 15 s (162 k-points, light settings) to 56 s (48 k-points, spin-polarised) on 4 vCPUs (AMD EPYC), summing to 1.9 min.", "r²SCAN single point, 42 runs: from 9 s (11 atoms, 144 k-points, spin-polarised, light settings) to 2.0 min (22 atoms, 96 k-points, spin-polarised, light settings) on 16 vCPUs (AMD EPYC), summing to 32 min.", "r²SCAN relaxation, 4 runs (spin-polarised): from 18 s (11 atoms, 72 k-points, 4 steps) to 1.7 min (22 atoms, 100 k-points, 7 steps) on 16 vCPUs (AMD EPYC), summing to 4.0 min.", "r²SCAN single point, 9 runs (spin-polarised, light settings): from 44 s (11 atoms, 144 k-points) to 2.1 min (22 atoms, 72 k-points) on 16 vCPUs (AMD EPYC), summing to 12 min.", "r²SCAN single point with band energies (11 atoms, 384 k-points, bands at 278 k-points, spin-polarised): 53 s on 16 vCPUs (AMD EPYC).", "Together these used 13 vCPU-hours."]}}